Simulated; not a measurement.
{"material": "amorphous SiO₂/largely crystalline HfO₂ with an oxide layer of 75% Ta and 25% Sr", "family": "dipole layers between amorphous silica and largely crystalline hafnia", "design": {"dopant": "Ta", "codopant": "Sr", "share": 25}, "added_cations_1e14_per_cm2": {"Sr": 1.81, "Ta": 5.44}, "method": "Learned potentials made this structure. NEP89 quenched the two films, and PET-MAD relaxed them, and then, with every mass set to 25 u, melted the middle of the stack at 5000 K, held it at 3200 K for 4.5 ps, cooled it to 1400 K in 9 ps and then to 100 K, and relaxed it. r²SCAN at 500 eV (PAW, Γ point, dipole correction) then relaxed it for up to 12 steps, towards 0.12 eV/Å. Atoms tagged 0 stayed where the potentials put them, and those tagged 2 moved as one body. The undoped stacks' and crystalline oxides' values were calculated beforehand in the DFT code, with the same PAW files. A threshold shift is the vacuum step of a blank, which is the same stack with a layer of HfO₂, less this stack's.", "check_against_measurements": "This method missed its check: for six elements, differences between mean shifts were 0.32 V off, where 0.25 was allowed and predicting no change gives 0.44. That supports a large change's direction, and not its size. The other quantities are unchecked. Measured with Sr alone, in other stacks: the most negative of five caps of unknown dose (Kirsch et al., Applied Physics Letters, 2008), whose shifts were 0.25 to 0.6 V in size (Sivasubramani et al., VLSI Symposium 2007).", "limits": "There is no silicon channel, gate metal or fixed charge, and the layer was put at the interface by hand. The potentials have no explicit long-range electrostatics. PET-MAD's energies favour large dipoles more than r²SCAN's do, so it probably exaggerates differences between layers. The slab's free faces can set its gap. The melt's height is fixed by an assumed volume for each oxide, which the added thickness mostly repeats.", "note": "This is one small glass. Its step scatters from glass to glass by 0.6 to 1.2 V, depending on the layer, so only the mean of many is a prediction. A state's shares are as the DFT code divides it among the atoms, and another division would give other shares.", "zero_of_the_shifts": "The blank only adds HfO₂ to HfO₂, which should shift nothing, yet its vacuum step lies 0.26 ± 0.05 V from that of the stack with no layer, for an unknown cause. So the zero of these shifts is unsure by about that much, and those from the blank were mostly more negative than the measured ones.", "threshold_shift_of_all_cells_V": {"mean": -0.465, "standard_error": 0.065, "cells": 127, "mean_from_the_stack_with_no_layer": -0.205}, "r2SCAN": {"vacuum_step_hafnia_less_silica_eV": -2.091, "slab_gap_eV": 3.035, "highest_filled_state_shares": {"O": 0.94, "Si": 0.04, "Hf": 0.0, "Ta": 0.0, "Sr": 0.02}, "lowest_empty_state_shares": {"O": 0.34, "Si": 0.0, "Hf": 0.07, "Ta": 0.6, "Sr": 0.0}, "threshold_shift_V": 1.343, "largest_force_left_eV_per_angstrom": 0.109, "dopants": {"Sr": {"effective_coordination_number": 3.8, "oxygen_bond_angstrom": 2.542, "share_of_its_oxygens_on_Si": 0.78, "share_of_its_oxygens_on_Hf": 0.22}, "Ta": {"effective_coordination_number": 5.3, "oxygen_bond_angstrom": 1.953, "share_of_its_oxygens_on_Si": 0.24, "share_of_its_oxygens_on_Hf": 0.69}}, "Si_O_Si_bridges": 42, "oxygens_on_one_Si": 12, "O_O_bonds": 0}, "structure_from_the_learned_potentials": {"cell_angstrom": [10.5, 10.5, 29.0], "elements": "O Si Si O Si Si O O O O O O O O Si Si O Si O O Si O Si O O O O O O O O O Si Si Si Si O Si O O O O O O O O O Si Si Si O O Si O Si Si Si O O Si O Si O O O O O O O O Si O O O O Hf O Hf Hf O O Hf O O Hf O O O O O O O O O Hf O O O O Hf Hf O Hf Hf Hf O O Hf O Hf O O Hf Hf Hf O Hf O Hf Hf O Hf O O O O O O O O O O O O Hf O O Hf O O Hf Hf O O O Ta O O O O O O Ta O O O O Ta O O Ta O Sr Sr Ta Ta O O O", "tags": "0011110101001001111010101000011110000011100111111000010001011110000010012121122121112112222211121212122112222122222112121111111221211112222112121111111111111111111111111", "positions_angstrom": [[3.792, 8.636, 7.453], [7.759, 6.128, 5.72], [9.879, 1.08, 9.267], [2.946, 3.568, 14.204], [0.003, 8.751, 8.715], [1.723, 10.165, 10.677], [2.529, 9.743, 5.524], [4.035, 5.372, 9.671], [0.84, 8.974, 7.327], [9.677, 7.343, 8.824], [9.82, 1.981, 7.855], [0.315, 0.647, 5.835], [1.079, 8.842, 9.921], [5.934, 2.507, 5.429], [5.158, 8.145, 8.194], [4.421, 3.681, 13.497], [6.754, 5.606, 10.492], [3.128, 1.38, 8.856], [4.166, 4.166, 11.953], [5.305, 6.587, 7.812], [10.2, 2.017, 14.763], [7.894, 6.068, 7.331], [6.552, 6.875, 11.477], [7.062, 10.428, 5.384], [6.57, 3.034, 9.557], [6.581, 5.103, 5.272], [7.075, 1.338, 7.582], [5.059, 8.904, 5.146], [7.426, 7.683, 5.311], [4.904, 8.639, 9.695], [10.106, 0.443, 14.973], [6.37, 0.41, 9.935], [7.511, 4.184, 10.263], [0.003, 4.905, 5.859], [1.467, 10.311, 6.608], [2.9, 5.617, 5.653], [6.392, 8.9, 7.451], [5.436, 4.038, 5.737], [2.367, 6.018, 11.747], [5.079, 0.192, 15.104], [8.04, 3.661, 11.726], [0.161, 3.307, 5.705], [8.515, 2.015, 5.533], [6.964, 8.38, 10.958], [8.993, 1.725, 10.502], [0.756, 0.962, 10.166], [2.77, 2.797, 9.445], [8.703, 2.203, 12.054], [6.102, 1.601, 8.832], [7.073, 1.446, 5.963], [10.377, 5.223, 7.458], [4.625, 1.343, 8.161], [3.629, 8.592, 5.817], [8.819, 4.727, 9.427], [6.535, 8.962, 5.812], [9.963, 1.967, 6.235], [4.356, 5.309, 8.076], [1.763, 9.837, 12.218], [9.2, 5.596, 5.138], [3.851, 5.663, 11.274], [3.13, 0.206, 10.035], [5.861, 9.549, 10.63], [9.486, 10.043, 8.872], [1.372, 5.433, 5.185], [4.016, 4.548, 5.066], [2.956, 5.472, 7.278], [5.168, 4.098, 7.352], [2.117, 0.875, 7.682], [7.673, 1.228, 12.823], [3.246, 7.139, 5.245], [9.157, 5.873, 8.31], [5.173, 2.238, 13.39], [4.269, 7.42, 23.934], [4.295, 1.256, 20.068], [0.772, 10.234, 23.889], [6.072, 0.306, 19.823], [4.374, 7.987, 16.706], [0.771, 3.614, 22.399], [4.272, 8.866, 22.412], [0.697, 8.486, 16.657], [6.024, 5.029, 21.918], [9.28, 4.898, 19.797], [5.268, 4.81, 14.283], [2.586, 1.559, 18.239], [4.271, 3.613, 22.402], [1.06, 2.551, 15.55], [0.695, 3.75, 20.206], [6.023, 10.279, 21.928], [0.77, 4.98, 23.874], [7.769, 10.233, 23.889], [7.773, 4.981, 23.874], [2.522, 5.028, 21.918], [7.624, 0.308, 16.565], [8.763, 6.003, 17.919], [2.603, 0.147, 19.881], [7.769, 2.176, 23.93], [7.078, 9.425, 14.192], [7.769, 7.42, 23.933], [3.009, 6.769, 18.87], [6.02, 6.276, 23.504], [4.727, 5.904, 15.809], [4.269, 2.174, 23.932], [0.771, 8.868, 22.415], [9.554, 9.558, 16.293], [7.903, 1.985, 17.597], [2.522, 2.499, 22.117], [9.521, 7.753, 22.123], [7.771, 8.867, 22.413], [9.52, 10.28, 21.933], [2.231, 5.098, 19.784], [6.02, 7.753, 22.121], [2.52, 10.28, 21.93], [9.52, 6.274, 23.504], [9.519, 1.032, 23.513], [2.521, 6.275, 23.504], [0.86, 9.112, 20.235], [1.07, 7.986, 18.518], [0.771, 2.176, 23.929], [9.552, 10.36, 19.799], [6.02, 1.028, 23.511], [6.029, 7.345, 15.127], [6.072, 9.309, 16.148], [0.564, 6.257, 19.44], [0.746, 1.114, 20.066], [0.353, 5.003, 15.941], [7.892, 3.73, 20.324], [7.642, 9.147, 20.142], [9.52, 2.501, 22.119], [4.275, 10.232, 23.886], [4.133, 4.171, 16.807], [4.272, 4.979, 23.875], [3.941, 3.975, 19.965], [5.984, 7.083, 18.676], [2.692, 9.297, 18.387], [0.711, 2.364, 18.502], [9.522, 5.028, 21.917], [6.019, 2.5, 22.118], [7.77, 3.615, 22.4], [2.522, 7.754, 22.122], [7.961, 1.099, 19.532], [4.195, 2.794, 18.415], [2.521, 1.03, 23.512], [9.51, 8.75, 18.503], [0.771, 7.42, 23.933], [5.958, 1.892, 18.276], [2.071, 4.23, 15.894], [2.808, 5.977, 15.366], [1.934, 4.032, 17.927], [10.017, 2.394, 13.092], [5.669, 9.678, 18.168], [9.94, 0.823, 17.853], [8.199, 6.591, 20.248], [7.831, 7.581, 18.8], [9.022, 2.81, 15.586], [7.59, 6.772, 12.718], [9.567, 8.291, 14.525], [5.253, 10.037, 12.081], [4.35, 8.135, 18.592], [7.258, 3.87, 16.96], [4.964, 6.754, 11.838], [7.86, 7.532, 14.41], [7.871, 8.241, 16.597], [1.471, 7.838, 13.363], [1.672, 3.438, 11.297], [8.875, 4.675, 16.452], [6.014, 0.505, 13.494], [8.296, 5.799, 15.104], [4.339, 9.144, 20.294], [9.552, 3.5, 18.11]]}, "structure_after_r2SCAN": {"cell_angstrom": [10.5, 10.5, 29.0], "elements": "O Si Si O Si Si O O O O O O O O Si Si O Si O O Si O Si O O O O O O O O O Si Si Si Si O Si O O O O O O O O O Si Si Si O O Si O Si Si Si O O Si O Si O O O O O O O O Si O O O O Hf O Hf Hf O O Hf O O Hf O O O O O O O O O Hf O O O O Hf Hf O Hf Hf Hf O O Hf O Hf O O Hf Hf Hf O Hf O Hf Hf O Hf O O O O O O O O O O O O Hf O O Hf O O Hf Hf O O O Ta O O O O O O Ta O O O O Ta O O Ta O Sr Sr Ta Ta O O O", "tags": "0011110101001001111010101000011110000011100111111000010001011110000010012121122121112112222211121212122112222122222112121111111221211112222112121111111111111111111111111", "positions_angstrom": [[3.792, 8.636, 7.453], [7.759, 6.128, 5.72], [9.89, 1.056, 9.229], [3.001, 3.367, 13.896], [0.014, 8.738, 8.716], [1.731, 10.168, 10.671], [2.529, 9.743, 5.524], [3.967, 5.417, 9.636], [0.84, 8.974, 7.327], [9.686, 7.333, 8.837], [9.82, 1.981, 7.855], [0.315, 0.647, 5.835], [1.085, 8.843, 9.924], [5.934, 2.507, 5.429], [5.158, 8.145, 8.194], [4.509, 3.539, 13.254], [6.675, 5.532, 10.289], [3.129, 1.388, 8.842], [4.265, 4.124, 11.766], [5.305, 6.587, 7.812], [10.333, 1.793, 14.485], [7.894, 6.068, 7.331], [6.561, 6.813, 11.26], [7.062, 10.428, 5.384], [6.564, 2.991, 9.54], [6.581, 5.103, 5.272], [7.075, 1.338, 7.582], [5.059, 8.904, 5.146], [7.426, 7.683, 5.311], [4.828, 8.615, 9.682], [10.236, 0.213, 14.587], [6.375, 0.373, 9.9], [7.513, 4.142, 10.197], [0.003, 4.905, 5.859], [1.467, 10.311, 6.608], [2.9, 5.617, 5.653], [6.392, 8.9, 7.451], [5.436, 4.038, 5.737], [2.422, 5.965, 11.809], [5.225, 0.12, 14.928], [8.033, 3.634, 11.678], [0.161, 3.307, 5.705], [8.515, 2.015, 5.533], [6.986, 8.315, 10.75], [8.955, 1.721, 10.396], [0.741, 0.948, 10.164], [2.775, 2.814, 9.4], [8.739, 2.182, 11.941], [6.096, 1.578, 8.819], [7.073, 1.446, 5.963], [10.377, 5.223, 7.458], [4.625, 1.343, 8.161], [3.629, 8.592, 5.817], [8.838, 4.712, 9.417], [6.535, 8.962, 5.812], [9.963, 1.967, 6.235], [4.356, 5.309, 8.076], [1.822, 9.861, 12.21], [9.2, 5.596, 5.138], [3.873, 5.652, 11.236], [3.126, 0.221, 10.019], [5.865, 9.493, 10.536], [9.49, 10.022, 8.853], [1.372, 5.433, 5.185], [4.016, 4.548, 5.066], [2.956, 5.472, 7.278], [5.168, 4.098, 7.352], [2.117, 0.875, 7.682], [7.789, 1.158, 12.747], [3.246, 7.139, 5.245], [9.157, 5.873, 8.31], [5.243, 2.106, 13.11], [4.352, 7.135, 23.479], [4.399, 0.954, 19.653], [0.854, 9.95, 23.434], [6.195, 0.04, 19.407], [4.382, 7.888, 16.257], [0.854, 3.33, 21.944], [4.354, 8.581, 21.957], [0.811, 8.267, 16.22], [6.106, 4.745, 21.463], [9.36, 4.647, 19.354], [5.365, 4.606, 14.103], [2.698, 1.31, 17.825], [4.353, 3.329, 21.946], [1.155, 2.286, 15.356], [0.788, 3.484, 19.772], [6.106, 9.995, 21.473], [0.853, 4.695, 23.419], [7.851, 9.949, 23.434], [7.856, 4.696, 23.419], [2.604, 4.744, 21.463], [7.752, 0.059, 16.2], [8.876, 5.78, 17.469], [2.685, -0.108, 19.443], [7.851, 1.891, 23.475], [7.123, 9.212, 13.877], [7.851, 7.136, 23.478], [3.124, 6.471, 18.395], [6.103, 5.991, 23.049], [4.881, 5.684, 15.639], [4.352, 1.889, 23.477], [0.854, 8.583, 21.96], [9.636, 9.357, 15.913], [8.009, 1.758, 17.207], [2.604, 2.215, 21.662], [9.604, 7.468, 21.668], [7.854, 8.582, 21.958], [9.602, 9.995, 21.478], [2.318, 4.831, 19.36], [6.103, 7.468, 21.666], [2.603, 9.996, 21.475], [9.603, 5.99, 23.049], [9.602, 0.748, 23.058], [2.603, 5.991, 23.049], [0.955, 8.843, 19.787], [1.149, 7.715, 18.074], [0.854, 1.892, 23.474], [9.663, 10.096, 19.358], [6.103, 0.744, 23.056], [6.132, 7.1, 14.838], [6.146, 9.069, 15.768], [0.662, 6.003, 19.03], [0.833, 0.853, 19.606], [0.434, 4.756, 15.517], [7.983, 3.459, 19.862], [7.722, 8.856, 19.703], [9.602, 2.216, 21.664], [4.358, 9.947, 23.431], [4.227, 3.888, 16.495], [4.354, 4.695, 23.42], [4.022, 3.677, 19.579], [6.026, 6.71, 18.004], [2.769, 9.034, 17.96], [0.816, 2.107, 18.026], [9.604, 4.744, 21.462], [6.102, 2.216, 21.663], [7.852, 3.33, 21.945], [2.604, 7.47, 21.667], [8.076, 0.833, 19.139], [4.322, 2.502, 18.038], [2.603, 0.746, 23.057], [9.604, 8.474, 18.084], [0.854, 7.136, 23.478], [6.068, 1.586, 17.867], [2.176, 4.035, 15.563], [2.96, 5.768, 15.166], [2.003, 3.812, 17.55], [10.135, 2.328, 12.877], [5.855, 9.335, 17.812], [10.036, 0.56, 17.426], [8.209, 6.308, 19.765], [7.862, 7.332, 18.327], [9.1, 2.529, 15.277], [7.704, 6.623, 12.384], [9.632, 8.11, 14.181], [5.249, 9.908, 11.99], [4.416, 7.884, 18.143], [7.336, 3.646, 16.581], [5.016, 6.728, 11.766], [7.948, 7.316, 14.089], [7.971, 8.006, 16.228], [1.6, 7.846, 13.385], [1.707, 3.41, 11.278], [8.96, 4.435, 16.041], [6.108, 0.411, 13.3], [8.398, 5.545, 14.684], [4.411, 8.843, 19.852], [9.654, 3.259, 17.703]]}, "run_times": ["melt and quench of 2 cells with the learned potential PET-MAD, 64 runs (169 atoms): 2,132 to 3,980 s each on 4 vCPUs (AMD EPYC, Intel Xeon).", "r²SCAN relaxation, 128 runs (169 atoms): 130 to 752 s each on 16 vCPUs (AMD EPYC, Intel Xeon).", "HSE06 single point, 4 runs (169 atoms): 419 to 652 s each on 16 vCPUs (AMD EPYC)."]}